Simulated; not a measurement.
{"formula": "BaB2Se4", "space_group": "Cc", "property": "point defect", "of": {"defect": "N on Se's site", "site": ["Se", "4a", 0.3088, 0.0475, 0.7906]}, "method": {"name": "r²SCAN+rVV10 supercell at one k-point, searched from several starting structures in PBEsol, corrected for its size, and set against HSE06's band edges", "program": "VASP 6.6.1, with our DFT code for the band edges and the permittivity, and pydefect 0.10.1 for the correction", "known_error": "Twenty-four acceptors' levels were 0.26 eV from measured ones on average, and mostly too deep, and localised holes were up to 0.8 eV too deep; formation energies were 0.5 eV off for Schottky and Frenkel pairs, nearly all in halides, and a like calculation of neutral oxygen vacancies was 0.8 eV off."}, "notes": ["N₂ is taken as no richer than at 1000 K and 1 bar, and all else is at 0 K.", "The remaining notes are on the crystal's structure and ground state.", "The gap in r²SCAN+rVV10 is typically 20 to 30% too narrow, by our tests."], "caution": "Some of these results are doubtful; see the notes after them.", "structure": {"cell": {"a": 6.927, "b": 16.517, "c": 6.38, "beta": 112.34}, "sites": [["Ba", "4a", 0, 0.1556, 0], ["B", "4a", 0.0821, 0.4798, 0.9101], ["B", "4a", 0.3109, 0.1352, 0.588], ["Se", "4a", 0.105, 0.2191, 0.5301], ["Se", "4a", 0.2712, 0.4854, 0.7311], ["Se", "4a", 0.3088, 0.0475, 0.7906], ["Se", "4a", 0.4904, 0.1399, 0.4133]], "relaxed_in": "r²SCAN+rVV10", "starting_structure": "a guess, made by putting other elements into another crystal's structure, and relaxing or resizing it with learned potentials"}, "values": {"host_band_gap_eV": 2.92, "stable_charges": [0, -1], "further_charges_may_be_stable": true, "transition_levels": [{"charges": "0/-1", "above_valence_band_eV": 0.95, "below_conduction_band_eV": 1.98, "kind": "hole localised at the defect"}], "formation_energy_with_fermi_level_at_valence_band_top_eV": {"+1": 2.67, "0": 2.62, "-1": 3.57}, "formation_energy_with_fermi_level_in_mid_gap_eV": 2.11, "growth_for_these_energies": {"favours_the_defect": "most", "chemical_potentials_from_elements_at_0_K_eV": {"N": -2.43, "Se": -0.12}, "in_equilibrium_with": ["solid Ba₂B₄Se₁₃ from the Materials Project", "solid Ba₇B₄Se₁₃ from the Materials Project", "solid BN from the Materials Project"]}, "unpaired_electrons": {"0": 1, "-1": 0}, "capture_of_a_carrier": {"charge_before": 0, "captures": "electron", "zero_phonon_line_eV": 1.98, "relaxation_energy_eV": 0.61, "mean_phonon_energy_meV": 57, "huang_rhys_factor": null, "classical_barrier_to_nonradiative_capture_eV": 0.76, "emission_peak_if_radiative_eV": 1.36, "emission_width_at_300_K_eV": 0.49}}, "ground_state": {"method": "r²SCAN+rVV10", "program": "our DFT code", "energy_above_hull_meV_per_atom": 0, "magnetic_order": "none"}, "notes_on_the_results": {"notes": ["Charges from +1 to −1 were calculated, in a supercell of 56 atoms whose images lie 11.7 Å apart. There, at one mean-value k-point, away from Γ, VASP relaxed eleven defect structures with PBEsol, and then, with r²SCAN+rVV10, the best at each charge that the defect held. A relaxation stops, often at its first step in the second functional, once it is predicted to gain under 4 meV more in the first or 8 meV in the second, and that gain is counted. One that runs out of steps may have up to 50 meV left. The size correction (after Kumagai and Oba) uses a static permittivity of 9.0 to 10.7 by axis. Of three sites it is on the one that is lowest at a charge of −1, by 0.49 and 1.73 eV in PBEsol. Its other charges were started only there, and on another site its levels may differ. Of the four sites that Se has, only three were calculated.", "Aligned by the mean electrostatic potential, HSE06's valence-band top lies 0.29 eV below r²SCAN+rVV10's, and its conduction-band bottom 0.24 eV above r²SCAN+rVV10's, whose gap is 2.39 eV with the supercell's settings. Unless it is said below, a deep level stays put while those edges move, so its depth changes by that edge's shift.", "At the level (0/−1) the hole is localised on a single N (one with 2 B and 1 Ba neighbours). Its energy is taken from the orbital that it empties, in the distorted cell with that orbital filled, since r²SCAN would spread it out, and moves with the valence-band top from r²SCAN to HSE06. It isn't known whether the defect can turn positive, since no starting structure put a second hole into the first one's distortion.", "At a charge of −1, it has 2 B at 1.37 to 1.43 Å, where Se had 2 B at 1.95 to 2.08 Å, and lies 0.6 Å off the site, and one Ba atom has moved 0.8 Å towards the defect's site. At a charge of 0 the defect has the localised hole. 44% of its orbital is on one N, with 38% in all on three Se nearby. The N's 2 bonds to B, of 1.37 to 1.43 Å, shorten by 0.02 Å, and its bond to Ba, of 2.93 Å, lengthens by 1.12 Å. The N moves 0.54 Å relative to those neighbours.", "At a charge of +1 it or the atoms near it can rearrange, but the best such structure that was found misses being stable by 0.05 eV where it comes nearest: it has 2 B at 1.35 to 1.43 Å, where Se had 2 B at 1.95 to 2.08 Å, and lies 0.4 Å off the site, and one Se atom has moved 0.8 Å off its site, and two Se have formed a bond of 2.46 Å.", "At a charge of 0 the defect can capture an electron from the conduction-band bottom, which frees 1.98 eV. The atoms then move, by 11.2 amu^½ Å in mass-weighted distance, and give 0.61 eV to phonons, so the emission peaks at 1.36 eV. Of that relaxation, 0.16 eV is the correction for the cell's size, mostly for the ions' polarisation beyond it. The motion and its forces are only those within the cell. By the forces that set off that motion, the phonons' mean energy is 57 meV, and so the Huang–Rhys factor is 11. That makes the band 0.44 eV wide at half its height in the cold, and 0.49 eV at 300 K. The two states' parabolas cross 0.76 eV up, which is the classical barrier to capture without light. Any error in HSE06's gap passes into these energies. Stiff modes rule the phonons' mean energy, and far softer ones the atoms' motion, so that Huang–Rhys factor can't be trusted. In our tests in GaN, this method's emission peaks were 0.15 to 0.9 eV too low.", "Only the nearest neighbours are listed, so longer bonds may be left out. HSE06 often makes so wide a gap too narrow, by a few tenths of an eV or, in the widest, by over 2 eV, so levels may lie further from one edge or both than is given, and one just inside the true gap may be missed. The edges' error also passes into the formation energies of charged states, and of those with a shallow or localised carrier."]}, "run_times": {"this_property": ["Our DFT code, r²SCAN single point, 2 runs (14 atoms): 16 s (32 k-points) and 33 s (120 k-points) on 4 vCPUs (AMD EPYC).", "Our DFT code, r²SCAN single point with band energies (14 atoms, 32 k-points, bands at 80 k-points): 21 s on 16 vCPUs (AMD EPYC).", "Our DFT code, r²SCAN single point with band energies, 2 runs (14 atoms, 32 k-points): 22 s (bands at 15 k-points) and 26 s (bands at 25 k-points) on 4 vCPUs (AMD EPYC).", "Our DFT code, HSE06 single point with band energies (14 atoms, 32 k-points, bands at 3 k-points): 2.9 min on 16 vCPUs (AMD EPYC).", "Our DFT code, r²SCAN single point with band energies (14 atoms, 60 k-points, bands at 4 k-points): 22 s on 4 vCPUs (AMD EPYC).", "Our DFT code, r²SCAN DFPT Γ-point phonons, permittivity and Born charges with their ground state (14 atoms, 48 k-points, further k-points of its own for the field's response): 75 s on 16 vCPUs (AMD EPYC).", "pydefect, finite-size charge corrections, 19 runs: 2 to 4 s each on 4 vCPUs, summing to 51 s.", "Its runs, timed or not, include those on the perfect crystal, and any on an element, but not those behind its hull of competing phases."]}}